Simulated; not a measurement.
{"material": "amorphous Hf₆₀Al₂₀Zr₁₄Si₆ oxynitride with 49% N", "nominal_atomic_percent": {"Al": 7.92, "Hf": 23.75, "N": 29.6, "O": 30.81, "Si": 2.38, "Zr": 5.54}, "how_its_cells_were_made": "The learned potential PET-MAD-S 1.6 cooled 6 melts of about 101 atoms (starting temperature 4200 to 4500 K) at 93 to 290 K/ps, with its pressure corrected to DFT's, to 45% of their starting temperature, and then to 300 K in a few ps. VASP, in r²SCAN+rVV10 without spin, then relaxed each glass's atoms and volume at 0 K. Springs kept the hot anions from pairing. So fast a quench leaves more disorder than a real glass has, and the composition may really crystallise or unmix.", "cell": "Number 3 of 6. One cell's values scatter about the glass's.", "atoms_in_the_cell": {"Al": 8, "Hf": 24, "N": 30, "O": 31, "Si": 2, "Zr": 6}, "structure": {"method": "A learned potential's quench, last relaxed in r²SCAN+rVV10 by our DFT code.", "cubic_cell_side_angstrom": 10.778, "positions_angstrom": {"Al": [[7.01, 9.11, 8.15], [9.63, 5.12, 0.49], [4.29, 4.3, 0.02], [9.84, 9.41, 8.33], [8.47, 3.04, 3.14], [6.3, 4.9, 2.38], [6.9, 6.44, 10.73], [2.04, 2.37, 0.6]], "Hf": [[8.74, 4.3, 8.42], [7.58, 5.6, 5.52], [6.5, 2.37, 0.3], [6.63, 9.8, 10.74], [3.8, 7.36, 0.31], [0.69, 1.63, 8.29], [8.23, 10.5, 2.82], [3.57, 10.43, 1.13], [10.15, 3.67, 5.55], [2.54, 8.81, 3.88], [6.31, 0.85, 5.08], [1.5, 4.94, 9.02], [0.33, 6.8, 5.96], [5.65, 8.55, 2.8], [8.42, 1.21, 7.94], [5.51, 6.29, 8.14], [9.75, 0.05, 10.74], [3.68, 0.27, 8.83], [3.14, 1.07, 5.78], [2.51, 4.54, 6.15], [8.96, 7.55, 2.4], [0.49, 10.76, 2.84], [3.59, 3.11, 3.12], [0.46, 10.0, 5.95]], "N": [[1.63, 6.23, 7.39], [9.69, 10.08, 4.35], [1.82, 10.71, 4.51], [10.42, 6.52, 1.4], [6.64, 7.74, 6.78], [5.11, 5.91, 10.22], [4.33, 7.71, 4.51], [6.94, 4.91, 7.5], [0.76, 5.04, 4.91], [10.01, 9.43, 1.74], [0.23, 9.13, 9.69], [9.96, 8.38, 6.79], [7.46, 8.87, 1.69], [2.23, 10.7, 7.45], [6.04, 5.36, 4.21], [10.24, 0.22, 7.34], [5.02, 8.87, 0.87], [9.61, 2.78, 7.3], [8.49, 4.13, 4.56], [8.31, 10.02, 9.25], [4.9, 3.85, 1.66], [0.41, 1.42, 1.35], [7.44, 2.65, 9.2], [1.58, 3.44, 7.61], [3.06, 9.26, 10.06], [10.09, 1.63, 9.68], [1.88, 9.58, 1.98], [6.84, 9.74, 4.16], [3.25, 5.13, 3.99], [1.64, 3.66, 2.22]], "O": [[7.62, 1.51, 3.62], [3.21, 1.59, 1.73], [4.29, 4.82, 7.37], [2.57, 3.98, 10.5], [6.84, 7.8, 9.56], [5.51, 9.96, 8.64], [7.32, 3.46, 1.86], [4.74, 1.88, 4.38], [10.46, 4.71, 9.72], [4.96, 6.59, 2.27], [5.34, 0.65, 0.17], [4.01, 7.66, 7.79], [9.73, 3.79, 1.73], [7.87, 0.67, 0.86], [4.2, 9.92, 3.03], [10.26, 2.34, 3.7], [4.24, 1.76, 7.45], [4.68, 10.52, 5.75], [7.45, 6.2, 1.67], [2.47, 7.06, 1.81], [7.47, 10.33, 6.77], [9.53, 5.43, 6.71], [1.88, 8.45, 6.07], [6.89, 2.01, 6.6], [0.87, 7.55, 3.95], [2.33, 1.34, 9.93], [2.47, 2.79, 5.03], [5.01, 3.06, 9.81], [8.58, 7.15, 4.39], [2.02, 6.84, 9.98], [8.17, 5.33, 10.23]], "Si": [[4.58, 6.13, 3.87], [0.18, 2.83, 2.26]], "Zr": [[2.01, 8.29, 8.41], [5.74, 3.14, 7.87], [1.42, 5.65, 3.02], [4.86, 8.63, 6.26], [0.82, 8.25, 0.71], [8.32, 8.92, 5.5]]}}, "density": {"method": "The volume that VASP's r²SCAN+rVV10 gave after the learned potential's quench.", "known_error": "It was 4% from the measured density (root mean square) in 45 oxide glasses and dense films.", "g_per_cm3": 7.98}, "thermal_conductivity": {"method": "Calculated by the harmonic theory of Allen and Feldman, in r²SCAN+rVV10 without spin, by our plane-wave PAW DFT code. That relaxed the cell's atoms again at its volume, to 0.003 eV/Å, and found its force constants by perturbation theory, at 500 eV and Γ. They were interpolated to 4×4×4 wavevectors, with the long-ranged forces of the Born charges. A mode's diffusivity sums its couplings to the others by the heat flux, and we gave that sum's delta function a Gaussian's standard deviation of 1.2 meV, which is four spacings of the lower half of the modes. The modes have Bose–Einstein statistics, and the structure is frozen at every temperature. Anharmonicity, the long free paths of sound waves, any electrons' heat and a film's interfaces are left out.", "known_error": "It usually reads low, and it failed its check on films. For about 55 bulk oxide glasses at room temperature, it gave a median 0.8 of the measured value, and 0.65 to 1.1 for eight in ten. About a quarter of those were measured as diffusivities, which we multiplied by our own heat capacities. For 19 oxide and nitride films the median was 0.8 too, but that range was 0.5 to 1.6, and it predicted the changes between one laboratory's films no better than assuming none. In–Zn and In–Ga–Zn oxides read 0.45 to 0.75, and no oxide of Hf or Zr could be checked. Other temperatures are nearly unchecked, and the cold values can be much lower still, as Si₃N₄'s was at 100 K.", "at_300_k_w_per_m_k": 0.832, "along_x_y_and_z_at_300_k_w_per_m_k": [0.862, 0.823, 0.811], "by_temperature_w_per_m_k": {"100 K": 0.387, "150 K": 0.545, "200 K": 0.67, "250 K": 0.763, "300 K": 0.832, "400 K": 0.92, "500 K": 0.97, "600 K": 1.0}}, "dielectric_response": {"method": "Perturbation theory in r²SCAN+rVV10 by our DFT code, on a shifted 2×2×2 mesh, with the ions' part from the harmonic modes at Γ. One soft mode can dominate that part in a cell.", "known_error": "These weren't themselves checked against measurements. In 356 oxide cells both constants were a median 2% above those of a method in VASP, whose static constant erred by about 25% against measured oxides. That one was 1.6 to 1.8 times too high for five of nine films with much La or Zr, and only 0.4 to 0.6 of the four highest measured constants, those of Nb₂O₅, SrTa₂O₆, LaLuO₃ and a bismuth borate.", "electronic_dielectric_constant": 5.63, "static_dielectric_constant": 22.6, "mean_born_charges_e": {"Al": 3.02, "Hf": 4.72, "N": -3.15, "O": -2.56, "Si": 3.29, "Zr": 4.98}}, "notes_on_the_results": {"remarks": ["1 of the 6 melts showed Bragg peaks at first, and ended amorphous only when cooled again, faster."]}, "run_times": ["r²SCAN+rVV10 relaxation, perturbation theory with a field and Allen–Feldman sums in our DFT code (101 atoms): 841 s on 16 vCPUs (AMD EPYC)."]}